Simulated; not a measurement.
{"formula": "KCdPuCl6", "space_group": "P-31c", "property": "relaxed structure and formation energy", "method": {"name": "r²SCAN+rVV10", "program": "dft", "known_error": "On compounds of Pa to Cm in our tests, with or without rVV10, it missed over 50 measured formation enthalpies by 0.07 to 0.08 eV per atom and 147 volumes by 2.2% on average."}, "notes": ["A learned potential took the relaxation's first steps, and DFT finished it. No distortion of lower symmetry was looked for, except any that an order of spins or orbitals brings, so the crystal may be unstable against one.", "The values with spin–orbit coupling rest on a further run, with no atom moved and the spins started along c. All the others leave it out. With Pa to Cm we haven't tested the coupling's effect on the formation energy against measurement, and it can differ much between functionals and between programs.", "The hull is built from a list of measured and predicted phases of these elements, in the same method. Most of those were relaxed by a learned potential and then loosely by DFT, which in a few left the potential's cell as it was.", "In our tests the cohesive energies of Th to Cm missed by up to 1 eV per atom.", "The density takes Pu's mass number as 244.", "The formation energy is relative to bcc K, hcp Cd, distorted δ-Pu (not its usual form, antiferromagnetic in r²SCAN+rVV10, unlike the real metal) and Cl₂ molecules.", "Our list of phases has no other structure of this formula, so none was compared.", "A partly filled 5f shell has several states in r²SCAN, and a calculation can end in one that is up to 0.1 eV per atom above the lowest, with another gap and another ranking of the magnetic orders.", "The moments on plutonium are the spins alone, without the orbital moment, which opposes the spin and is usually as large or larger. The real moments on plutonium, and their order, may be quite different, or they may vanish. With five 5f electrons plutonium's real moment is about 1 μB at most, and with six it is zero, so a larger spin here doesn't mean a larger real moment.", "Plutonium has no stable isotope, so this crystal is radioactive.", "With spin–orbit coupling a gap in r²SCAN+rVV10 is usually too narrow, so it needn't be nearer the real one than the gap without.", "r²SCAN+rVV10 can choose the wrong magnetic order, or give one to a crystal that really has none."], "caution": "Some of these results are doubtful; see the notes after them.", "structure": {"cell": {"a": 6.969, "c": 12.971}, "sites": [["K", "2b", 0, 0, 0], ["Cd", "2c", "1/3", "2/3", 0.25], ["Pu", "2d", "2/3", "1/3", 0.25], ["Cl", "12i", 0.0106, 0.3717, 0.1337]], "relaxed_in": "r²SCAN+rVV10", "before_relaxation": {"source": "a calculated one from the Alexandria database", "space_group": "P-31c", "cell": {"a": 7.074, "c": 13.606}, "sites": [["K", "2b", 0, 0, 0], ["Cd", "2c", "1/3", "2/3", 0.25], ["Pu", "2d", "2/3", "1/3", 0.25], ["Cl", "12i", 0.0066, 0.3704, 0.1394]]}}, "values": {"formation_energy_eV_per_atom": -2.075, "energy_above_hull_meV_per_atom": 53, "cohesive_energy_eV_per_atom": 3.61, "band_gap_eV": 1.13, "gap_is_direct": true, "least_direct_gap_eV": 1.13, "density_g_per_cm3": 3.7, "volume_Å3_per_atom": 30.31, "magnetic_order": "ferromagnetic", "kind_of_order_is_decided_in_this_method": false, "net_moment_μB_per_formula_unit": 5.0, "formation_energy_with_spin_orbit_eV_per_atom": -2.063, "band_gap_with_spin_orbit_eV": 0.98, "dimensions_of_bonding": 3, "is_polar": false, "nearest_neighbours_Å": {"Cd–Cl": 2.63, "Pu–Cl": 2.73, "K–Cl": 3.09}, "neighbours": {"K": "6 Cl at 3.09 Å [KCl₆ octahedron]", "Cd": "6 Cl at 2.63 Å [CdCl₆ octahedron, angles 85 to 95°]", "Pu": "6 Cl at 2.73 Å [PuCl₆ octahedron, angles 81 to 95°]", "Cl": "1 Cd at 2.63 Å, 1 Pu at 2.73 Å and 1 K at 3.09 Å"}, "lowest_mixture_of_other_formulas": [{"formula": "K2PuCl5", "space_group": "Pnma", "share_of_atoms": 0.444, "formation_energy_eV_per_atom": -2.459, "structure_is_from": "the Materials Project"}, {"formula": "CdCl2", "space_group": "R-3m", "share_of_atoms": 0.333, "formation_energy_eV_per_atom": -1.429, "structure_is_from": "the Materials Project"}, {"formula": "PuCl3", "space_group": "P6_3/m", "share_of_atoms": 0.222, "formation_energy_eV_per_atom": -2.514, "structure_is_from": "the Materials Project"}], "energy_above_that_mixture_meV_per_atom": 53}, "notes_on_the_results": {"notes": ["The lowest orders that were compared lie within 1 meV per magnetic atom of each other, so in this method the crystal would order only below about 10 K, if at all, unless other pairs of spins couple more strongly.", "Through its 6 Cl, Cd shares edges with 3 Pu. Through its 6 Cl, Pu shares edges with 3 Cd. That count leaves out K.", "The magnetic order is undecided, since the lowest states are too close to rank with confidence.", "A distortion to a lower symmetry strains the crystal by up to 0.3% and shifts atoms by up to 0.02 Å, which is averaged out in the structure that is given.", "The band gap is direct, at M. Both edges of the gap belong to the majority spin. The valence bands are as high at L, to within 0.01 eV. r²SCAN puts the filled 5f levels of plutonium too high and the empty ones too low, so the real gap may be much wider than r²SCAN's, as it was by 1.5 to 2 eV in our tests of three dioxides."]}, "run_times": {"relaxation_and_ground_state": ["The learned potential PET-OMat, first guess at the structure, which DFT may not use (18 atoms): 10 s on 4 vCPUs (AMD EPYC).", "r²SCAN+rVV10 single point, 24 runs (spin-polarised): from 26 s (18 atoms, 48 k-points, light settings) to 9.9 min (36 atoms, 48 k-points) on 16 vCPUs (Intel Xeon), summing to 52 min.", "r²SCAN+rVV10 relaxation, 2 runs (18 atoms, spin-polarised): 4.5 min (75 k-points, 7 steps) and 8.2 min (16 k-points, 12 steps) on 16 vCPUs (Intel Xeon).", "r²SCAN+rVV10 relaxation (36 atoms, 12 k-points, spin-polarised, 6 steps): 16 min on 32 vCPUs (Intel Xeon).", "r²SCAN+rVV10 relaxation, with its SCF unconverged (36 atoms, 12 k-points, spin-polarised): 5.7 min on 16 vCPUs (Intel Xeon).", "r²SCAN+rVV10 single point with band energies, 3 runs (18 atoms, spin-polarised): from 57 s (12 k-points, bands at 15 k-points) to 2.4 min (75 k-points, bands at 58 k-points) on 16 vCPUs, summing to 4.3 min.", "r²SCAN+rVV10+SOC single point with band energies, 2 runs (18 atoms, 12 k-points): 3.4 min (bands at 15 k-points) and 53 min (with a search for the band edges over many further k-points) on 16 vCPUs.", "Together these used 44 vCPU-hours."]}}